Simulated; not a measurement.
{"fragment": "(CH3)2NNH2", "formula": "C2H8N2", "covered_by": "(Cp)*, 3 in the cell, or 1.9 a nm²", "abbreviations": {"Cp": "cyclopentadienyl, C5H5"}, "face": "Ir(111)", "about": "Part of a network of reactions for the thermal atomic layer deposition of Ir on itself. The slab was cut from the crystal at rev-vdW-DF2's lattice (a = 3.859 Å), and is 11.1 Å thick, with its lowest 67% of atoms held. In rev-vdW-DF2's tests of this slab with Cl, CO and an adatom, a finer k-mesh than the energies' moved an energy of adsorption by up to 0.02 eV (1.0%), a wider cell (where the site was the same) by 0.05 eV (2.3%), and more held layers by 0.06 eV (2.9%), where the percentages are of those energies' mean size.", "method": "Plane-wave PAW DFT in our DFT code. rev-vdW-DF2 made the structures and vibrations, from starts that learned potentials proposed, and r²SCAN+rVV10, optB88-vdW and RPBE are single points on those structures. optB88-vdW is close kin to rev-vdW-DF2, so their agreement shows little. RPBE has no dispersion, so it binds large fragments too weakly, to the slab and to each other. A star marks what is adsorbed. Energies are electronic, with no zero-point energy unless they say so. PET-MAD ran with D3 dispersion. The slab is Ir150, with its lowest 100 atoms held, in a cell of 1.61 nm² by 27.5 Å, with a dipole correction. Its k-mesh is 2×2 shifted for structures and 3×3 shifted for energies, which are extrapolated from a Gaussian smearing of 0.2 eV. Each energy had a search for lower electronic states. rev-vdW-DF2's also tested for a magnet, and the other methods have spin only where it found one. In a bond or a structure the slab's atoms are marked (s) and the layer's (l), and z is from the slab's highest atom under the layer alone. Atoms count as bonded within 1.22 times the sum of their covalent radii plus 0.1 Å, and hollows of different stacking aren't told apart. Wavenumbers are with the slab held still, so by the reduced mass the stretch of a bond to one of its atoms is too low, by up to about half where that atom is much the lighter. The layer is held still too, so the stretch of a heavy atom's bond to one of its light atoms can be several times too low. The layer's copies are spectators, and whatever the equation names is added to them. Every structure has that same count, which stay whole on the slab but are arranged anew, and its energy is taken against the layer alone, as its own search arranged it, which needn't be the lowest way. What is added can squeeze the spectators into the rest of a small cell, which can cost more than on a wide face at this coverage. Only a metal atom that is added, bare or in a complex, may bond to spectators, and not if one of its ligands is their like. Any other bond to one counts as another species, and so as another step. Whether such a layer would form, or last at a process's temperature, isn't tested here.", "the_layer_alone_in_rev-vdW-DF2": {"copies_by_their_bonds": {"C to 1 Ir (×5)": 3}}, "known_errors": ["Against 9 binding energies of H, O and small molecules on Ru, Rh and Ir, derived from measurements, the mean absolute error was 0.33 eV (29% of the mean size) in rev-vdW-DF2, 0.49 (43%) in r²SCAN+rVV10, 0.33 (29%) in optB88-vdW and 0.29 (25%) in RPBE. In rev-vdW-DF2, all of them were too strong. RPBE's error is mostly that of NH₃ and two alkanes, which it binds too weakly or not at all. In rev-vdW-DF2, 7 differences between them of over 0.2 eV (0.61 on average) were 25% off, and 100% had the right sign. So rev-vdW-DF2 missed our pass mark (0.2 eV and 25%, with differences under 50% off and 85% right in sign). Trends between faces are barely tested. No measured case had a halogen, a precursor or a large ligand, or was on Mo or a compound.", "That check is of clean faces. Among spectators only two values were checked, water's binding among O on Ru and CO's barrier to burning among O on Rh (with 0.44 of a layer, against the measured 0.5), and the mean absolute error was 0.18 eV (20% of the mean size) in rev-vdW-DF2, 0.33 (37%) in r²SCAN+rVV10, 0.18 (21%) in optB88-vdW and 0.27 (30%) in RPBE. These are too few for a pass.", "A lower arrangement may exist. A fragment that is no step's reactant has seldom had such a start.", "Of 161 random states and tops on covered faces, a search twice as long from another seed found one lower by over 0.1 eV for 29 (18%), by 1.12 eV at most, and only a higher one for 25. It found one for 1 of the 2 that had none.", "In 14 random cases with no spin in the narrower cells, VASP's r²SCAN+rVV10 gave the saddles' heights over their two ends within 0.008 eV of this program's on average (1.0% of their mean size), and 0.04 eV at worst."], "search": "The learned potential PET-MAD relaxed 73 starts, and then 32 changes to the lowest. Another learned potential relaxed the lowest again. DFT relaxed 4 of the proposed structures.", "reaction": "(CH3)2NNH2(g) → (CH3)2NNH2*", "its_energy_eV": {"covered": {"rev-vdW-DF2": -1.34, "r²SCAN+rVV10": -1.6, "optB88-vdW": -1.42, "RPBE": 0.06, "range": "1.66 eV, 150% of their mean size (0.26 eV without RPBE)", "signs": "differ, but only by RPBE's"}, "clean": {"rev-vdW-DF2": -1.85, "r²SCAN+rVV10": -2.19, "optB88-vdW": -1.83, "RPBE": -0.47}}, "rise_from_the_clean_face_eV": {"rev-vdW-DF2": 0.5, "r²SCAN+rVV10": 0.59, "optB88-vdW": 0.4, "RPBE": 0.53, "range": "0.19 eV, 38% of their mean size (0.19 eV without RPBE)", "signs": "agree"}, "in_rev-vdW-DF2": {"bonded": "N to 1 Ir", "bonded_on_the_clean_face": "N to 1 Ir (×2)", "bonds_to_the_slab_Å": {"N5–Ir(s)": [2.27]}, "own_bonds_Å": {"C1–N5": 1.48, "N5–C6": 1.48, "N5–N10": 1.46}, "bader_charge_e": 0.16, "bader_charges_e": {"C1": 0.28, "N5": -0.62, "C6": 0.28, "N10": -0.65}, "work_function_eV": {"the_layer_alone": 4.04, "with_it": 3.83}, "wavenumbers_cm-1": "48 84 87 181 255 261 295 348 363 428 453 516 793 904 973 1066 1089 1110 1162 1212 1354 1362 1387 1404 1413 1415 1430 1581 2903 2906 2982 2983 3002 3005 3140 3198", "to_the_nearest_spectators_Å": ["H8–H(l) 2.82", "H4–H(l) 2.83", "H11–H(l) 2.83"], "structure_Å": "C1 0.00 0.00 2.81; H2 -0.88 -0.53 2.42; H3 -0.06 0.08 3.91; H4 0.90 -0.54 2.49; N5 0.05 1.36 2.22; C6 1.21 2.07 2.81; H7 1.11 2.08 3.91; H8 1.24 3.10 2.42; H9 2.13 1.55 2.49; N10 -1.13 2.05 2.75; H11 -1.93 1.58 2.28; H12 -1.11 2.98 2.28; Ir(s) 0.11 1.33 -0.04; H(l) 3.50 4.78 2.41; H(l) 1.39 -3.33 2.41; H(l) -4.59 2.55 2.42"}, "notes": ["Some of the clean face's values are from a cell of another width."], "run_times": ["a search for a fragment's layers with the learned potential PET-MAD (230 atoms): 4,885 s on 16 vCPUs (AMD EPYC).", "anneals by molecular dynamics, and relaxations with a learned potential, and not DFT (180 atoms): 146 s on one shared H100.", "relaxations with a learned potential, and not DFT, 2 runs (180 to 192 atoms): 1 to 2 s each on one shared H100.", "rev-vdW-DF2 relaxation of a slab in our DFT code, 8 runs (180 to 192 atoms): 257 to 1,129 s each on 16 vCPUs (AMD EPYC, Intel Xeon).", "a run of our DFT code that needed more memory, 4 runs (180 to 192 atoms): 313 to 474 s each on 16 vCPUs (AMD EPYC, Intel Xeon).", "rev-vdW-DF2 single point on a slab in our DFT code, with a search for lower electronic states, 4 runs (180 to 192 atoms): 822 to 957 s each on 32 vCPUs (AMD EPYC, Intel Xeon).", "a search for a fragment's poses with the learned potential PET-MAD (162 atoms): 706 s on 16 vCPUs (Intel Xeon).", "a search for a fragment's poses among spectators with the learned potential PET-MAD (192 atoms): 1,325 s on 16 vCPUs (Intel Xeon).", "r²SCAN+rVV10 single point on a slab in our DFT code, with a search for lower electronic states, 2 runs (180 to 192 atoms): 799 to 1,218 s each on 16 vCPUs (AMD EPYC, Intel Xeon).", "optB88-vdW single point on a slab in our DFT code, with a search for lower electronic states, 2 runs (180 to 192 atoms): 207 to 444 s each on 16 vCPUs (AMD EPYC, Intel Xeon).", "RPBE single point on a slab in our DFT code, with a search for lower electronic states, 2 runs (180 to 192 atoms): 257 to 559 s each on 16 vCPUs (AMD EPYC, Intel Xeon).", "rev-vdW-DF2 single point on a slab in our DFT code, with a search for lower electronic states (180 atoms): 213 s on 16 vCPUs (Intel Xeon).", "rev-vdW-DF2 force constants of an adsorbate by finite differences in our DFT code, 2 runs (192 atoms): 1,514 to 4,050 s each on 16 vCPUs (AMD EPYC, Intel Xeon)."]}